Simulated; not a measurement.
{"formula": "Sr3NiFe2O9", "space_group": "P-3m1", "property": "Bader charges", "method": {"name": "r²SCAN+U (U = 2.4 eV on Ni and 2.5 eV on Fe), with Bader's analysis of the density", "program": "our DFT code", "known_error": "In our tests on over 100 crystals, our DFT code's and VASP's mean charges of an element differed by 0.01 e in the median, and by about 0.3 e at most, in perchlorates, where our DFT code's match a calculation with all the electrons."}, "notes": ["A Bader charge is not an oxidation state: in a salt it's usually smaller, and in an alloy it also counts how the atoms share the space.", "Our own script averages the atoms' charges, and gives any maximum of the density on a bond between two like atoms of a non-metal or metalloid to those atoms.", "Electrons between the atoms, as in an electride, count as an atom's unless the density has a maximum there.", "The remaining notes are on the crystal's structure and ground state.", "r²SCAN+U can choose the wrong magnetic order, or give one to a crystal that really has none."], "caution": "The crystal's structure or ground state is in some doubt; see the notes after the results.", "structure": {"cell": {"a": 5.413, "c": 6.642}, "sites": [["Sr", "1a", 0, 0, 0], ["Sr", "2d", "1/3", "2/3", 0.3346], ["Ni", "1b", 0, 0, 0.5], ["Fe", "2d", "1/3", "2/3", 0.8299], ["O", "3e", 0.5, 0, 0], ["O", "6i", 0.1694, 0.8306, 0.6711]], "relaxed_in": "r²SCAN+U (U = 2.4 eV on Ni and 2.5 eV on Fe)", "starting_structure": "a calculated one from the Alexandria database"}, "values": {"mean_charges_e": {"Sr": 1.63, "Ni": 1.48, "Fe": 1.97, "O": -1.15}, "mean_basin_volumes_Å3": {"Sr": 14.9, "Ni": 7.3, "Fe": 6.4, "O": 11.5}}, "ground_state": {"method": "r²SCAN+U", "program": "our DFT code", "energy_above_hull_meV_per_atom": 34, "magnetic_order": "ferromagnetic"}, "notes_on_the_results": {"notes": ["The remaining notes are on the crystal's structure and ground state.", "The crystal comes out as a metal with its U, which suits insulators: a U favours moments, and an order of charges or orbitals that would open a gap can be missed."]}, "run_times": {"this_property": ["Our DFT code, r²SCAN+U single point with Bader charges (15 atoms, 486 k-points, spin-polarised): 31 s on 16 vCPUs (AMD EPYC)."]}}